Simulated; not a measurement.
{"title": "A matched pair for the selective deposition of Ru: RuCpEt(CO)₂, with BuSH as the inhibitor, on Ru(0001) and on SiO₂", "precursor": "RuCpEt(CO)₂ [dicarbonyl(cyclopentadienyl)(ethyl)ruthenium]", "inhibitor": "BuSH [butanethiol]", "co-reactant": "H₂ [hydrogen]", "series": ["Selective deposition: each precursor, after BuSH [butanethiol], on two surfaces. The first is bare Ru(0001), and the second is amorphous SiO₂ with 4.1 OH per nm²", "Selective deposition: RuCpEt(CO)₂ [dicarbonyl(cyclopentadienyl)(ethyl)ruthenium], after each inhibitor, on two surfaces. The first is bare Ru(0001), and the second is amorphous SiO₂ with 4.1 OH per nm²"], "method": "Plane-wave PAW DFT, on periodic slabs. Learned potentials quenched any glass and proposed the poses and paths, and r²SCAN+rVV10 refined the lowest, so it gives the structures, bond lengths and charges. The other functionals' energies are single points on those structures, with hybrids only where the slab has a gap. A lower pose or path may exist, and only a few sorts of first reaction were searched. On a layer those were up to three sorts at what is left of the surface, and one attack on the inhibitor.", "known_errors": "Such calculations failed our test of whether they predict a measured selectivity. A kinetic rule, which we fixed beforehand, turned their energies into a call of growth on one surface, on the other, or with no selectivity. It was right for 22 of 50 published cases (44%), where always saying “no selectivity” is right for 25. Of the 25 selective cases it got 6 and had 3 backwards, and it called 9 of the other 25 selective. Where all the functionals agreed it was right for 19 of 38. On 24 further cases it got 11, as does that same guess. This tests the slabs, the energies and that rule together, and says nothing of any one energy's accuracy. The simpler comparisons of rates that are given here weren't tested themselves, and neither they nor the methods' agreement should be read as a forecast of whether or where a film grows. Each surface is one small, ideal patch, which is taken to stay as it is. A rate is that of the most reactive site that was found, however scarce, so a face with few such sites can seem as reactive as one with many. Steps, grain boundaries, dirt, later reactions, the precursor's decomposition in the gas and the growth of nuclei are left out, so a ratio of first steps' rates isn't a film's selectivity. This method's transition states missed our check against measurements: r²SCAN+rVV10 put 18 of 19, mostly of small molecules on silicon and metals, lower against the gas than experiments do, and was off by 0.38 eV on average (76% of their mean size, or 3.7 decades in a rate at 250 °C), and rev-vdW-DF2 by 0.30 eV (59%). A second check judged r²SCAN+rVV10's mean errors by pass marks that we fixed beforehand. Its measurements are mostly of small molecules, and its desorptions mostly of weakly bound ones, near 200 K. The 55 free-energy barriers to desorption from metals were 22% off, mostly too high, which passes, but is no better than guessing one value for all (rev-vdW-DF2 was 30% off, mostly too low, and misses). Without Au and Ag r²SCAN+rVV10's error is 32%, which would miss. The 31 on bare oxides and graphite were 18% off, which passes (rev-vdW-DF2 was 29% off, and misses). The 20 prefactors of desorption were 1.5 decades off, mostly too high, which only just passes, but is no better than guessing one value for all. The 16 free-energy barriers to a first reaction on metals were 26% off, mostly too low, which misses (rev-vdW-DF2 was 26% off, mostly too low, and misses). The 14 free-energy barriers to a layer's decomposition on metals were 51% off, mostly too high, which misses, and is no better than guessing one value for all (rev-vdW-DF2 was 50% off, and misses). The worst was four times too high, in a perfect layer that left its fragments no free site, and 3 more layers gave no value. The 10 chances that a precursor reacts at a collision were 4.2 decades off, too high in 8, which misses, and is no better than guessing one value for all (rev-vdW-DF2 was 4.0 decades off, too high in 8, and misses). About half of those references are our estimates from the dose that saturates a face, whereas the calculation is for its best site. The 12 chances that H₂ or CH₄ reacts at a collision with a metal were 1.6 decades off, too high in 12, which passes (rev-vdW-DF2 was 1.0 decades off, too high in 10, and passes). The 43 full layers' densities were 27% off, which misses. On metals the outcome was right for 42 of 43 molecules that react on heating, and 18 of 27 that leave whole, which misses. Another 5 of its slowest cases hadn't ended. No rate was checked for a precursor of Mo, Ru or Hf, on a native oxide, or for any precursor on a layer. The SiO₂ slab isn't in its lowest form. The values here count from the slab as it was prepared, unless they say otherwise.", "definitions": "Energies are electronic ones, in eV, with no zero-point term. A binding energy, a top and a reaction energy count from the surface and the molecule apart, and are negative where they lie lower. A reaction's top is its highest saddle, or what stands in for one, and its products may lie higher still. Its barrier is that top above the whole molecule's bound state, as it's given. No barrier was searched between that state and the gas or a path's start, so the desorption barrier is taken as the binding's size. A reaction's values are those of the site where its path was followed, and its product may lie lower at another. A table of the fastest reaction's rates takes each method's own fastest at each temperature. But on a layer each reaction's way in from the gas was followed too, and gives the top where it's the harder step. A layer's loss counts from the intact layer, with any co-reactant apart. It's that of one of the better-held molecules, so a weaker one may go sooner, and the last ones later. A method that has no value for it is given r²SCAN+rVV10's in the fates. Those and the uptakes are a freshly dosed layer's, before any co-reactant. A star marks what is bound to the surface, and ·H a molecule or ligand that has taken up a hydrogen.", "rates": {"about": "Rates are by transition-state theory, from each named method's energies on r²SCAN+rVV10's structures, with a value for each temperature. The spread is the range of the methods' logarithms. rev-vdW-DF2 and optB88-vdW are close kin, so their agreement shows little. Gases are ideal, with their translation, rigid rotation, symmetry number and spin. Calculated vibrations are r²SCAN+rVV10's harmonic ones, of the whole molecule and of the surface's light atoms that it engages. A small imaginary one counts as real, and any under 50 cm⁻¹ is raised to that. Estimated vibrations come from a rule of ours, which turns a gas's rigid motions into soft vibrations and is fitted to calculated ones, so their prefactors are only typical ones. On 919 calculated states, most of them outside that fit, it misses the free energy's thermal part by 12% on average (about 13-fold in a rate at 280 °C), and by far more with bulky ligands, so it's shifted to match a like calculated state where there is one. For a bulky precursor that is bonded or reacting on an insulator's layer, that shift instead comes from fits of ours to how tightly its structure is held, made on about 4,000 calculated states. With each face left out in turn, they miss those states' thermal part by 5% on average (about threefold in a rate at 250 °C). They're less sure in the most crowded states, and at a top that is no saddle. On a conductor's layer the same fits are used, and are less sure, since they were made on insulators. They're corrected there by half of their mean miss on the clean face, for that precursor or else for others. Every site is taken to cover 0.2 nm², to match the calculated one, to ignore its neighbours and to trap each molecule that strikes it while it's empty. Desorption follows from that by detailed balance. “At once” marks a constant over kT/h, about 10¹³ s⁻¹, where this theory fails and no spread is given. A reaction's rate is how fast an unreacted site is converted for good, if that were its only reaction. A product can fall back until its by-product leaves, or until a further step uses it up, which is assumed to take a second. Only the time that a site spends unreacted is counted, so a rate can exceed that step's. A layer's group that leaves as a molecule counts as lost only once it's in the gas. An H atom that splits off an arriving molecule on a metal is assumed not to return. The rate includes the wait for a molecule, so it can't exceed the collisions, and methods that all reach that limit may still differ on the barrier. Tunnelling, other conformers and a weakly bound molecule's free gliding are left out, so the spread isn't the whole error. These are single steps on an ideal face, and not rates of growth.", "celsius": [150, 250, 350], "pressures_Pa": {"precursor": 10, "inhibitor": 100, "co-reactant": 100}}, "surfaces": {"Ru(0001)": {"is": "bare Ru(0001)", "work_function_eV": {"r²SCAN+rVV10": 5.15}}, "SiO₂": {"is": "amorphous SiO₂ with 4.1 OH per nm²", "note": "This is one patch of 1.5 nm² of one glass, whose sites differ from each other and from other patches'. It has strained small rings, and hollows about 5 Å deep.", "slab's_band_edges_from_the_vacuum_eV": {"r²SCAN+rVV10": {"highest_filled": -8.15, "lowest_empty": -1.93}, "HSE06-D3(BJ)": {"highest_filled": -9.09, "lowest_empty": -1.75}}}}, "precursor_on_the_clean_surfaces": {"Ru(0001)": {"cell": "1.01 nm², 64 atoms before the gas, 3×3 k-points and 540 eV", "whole_molecule": {"held_by": "5 bonds between its C and the face's Ru, 2 bonds between its O and the face's Ru and 3 bonds between its Ru and the face's Ru", "shortest_distances_Å": {"its C to the face's Ru": 2.04, "its O to the face's Ru": 2.13, "its Ru to the face's Ru": 2.79}, "its_most_stretched_bond": "C–O, by 9%", "bader_charge_of_the_bound_molecule_e": -0.93, "binding_energy_eV": {"r²SCAN+rVV10": -3.23, "rev-vdW-DF2": -2.72, "optB88-vdW": -2.55, "spread": "0.68 eV (21%)"}, "vibrations": "calculated", "desorption": {"log10_prefactor_per_second_at_250_C": 19.8, "log10_rate_constant_per_second": {"r²SCAN+rVV10": [-18.4, -11.1, -6.1], "rev-vdW-DF2": [-12.3, -6.1, -2.0], "optB88-vdW": [-10.3, -4.5, -0.6], "spread": [8.1, 6.6, 5.5]}}}, "fastest_reaction_by_r²SCAN+rVV10_at_250_C": {"equation": "RuCpEt(CO)₂ → C₉H₉O₂Ru* + H*, by C–H scission", "doubts": ["Some of these results are doubtful; see the notes after them."], "sort": "scission of one of its C–H bonds", "lengths_at_its_top_Å": {"C–H, parting": 1.43}, "bader_charge_of_the_gas's_atoms_at_its_end_e": -1.42, "reaction_energy_eV": {"r²SCAN+rVV10": -3.64, "rev-vdW-DF2": -3.07, "optB88-vdW": -2.77, "spread": "0.87 eV (24%)"}, "vibrations": "calculated and estimated", "log10_prefactor_per_second_at_250_C": 12.9, "notes_on_the_results": {"doubts": ["Another proposed path, which might be lower, came to nothing in DFT."]}}, "other_reactions": [{"equation": "RuCpEt(CO)₂ → Ru(C₅H₅)Et(CO)* + CO*", "doubts": ["Some of these results are doubtful; see the notes after them."], "r²SCAN+rVV10": {"reaction_energy_eV": -3.89}, "notes_on_the_results": {"doubts": ["Its reaction energy is that of a lower form of the product, to which no way was calculated."]}}]}, "SiO₂": {"cell": "1.45 nm², 101 atoms before the gas, 1×1 k-points and 540 eV", "doubts": ["Some of these results are doubtful; see the notes after them."], "whole_molecule": {"held_by": "2 hydrogen bonds between its O and the face's H", "shortest_distances_Å": {"its O to the face's H": 1.78}, "bader_charge_of_the_bound_molecule_e": 0.03, "binding_energy_eV": {"r²SCAN+rVV10": -1.08, "rev-vdW-DF2": -0.96, "optB88-vdW": -1.32, "HSE06-D3(BJ)": -1.16, "ωB97M-V": -1.03, "spread": "0.36 eV (33%)"}, "vibrations": "calculated", "desorption": {"log10_prefactor_per_second_at_250_C": 19.2, "log10_rate_constant_per_second": {"r²SCAN+rVV10": [7.8, 10.0, 11.4], "rev-vdW-DF2": [9.1, 11.1, 12.4], "optB88-vdW": [4.9, 7.6, 9.5], "HSE06-D3(BJ)": [6.8, 9.2, 10.8], "ωB97M-V": [8.3, 10.4, 11.8], "spread": [4.2, 3.5, 2.9]}}}, "fastest_reaction_by_r²SCAN+rVV10_at_250_C": {"equation": "O–H* + RuCpEt(CO)₂ → O–Ru(C₅H₅)(CO)₂* + C₂H₆", "doubts": ["Its top is the highest structure on the lowest way through all that DFT's search calculated, and may be no true saddle.", "Some of these results are doubtful; see the notes after them."], "sort": "exchange of its Et with the face's O–H", "lengths_at_its_top_Å": {"O–H, parting": 1.42, "Ru–C, parting": 2.34, "H–C, forming": 1.39, "Ru–O, forming": 3.1}, "reaction_energy_with_the_by_product_in_the_gas_eV": {"r²SCAN+rVV10": -1.17, "rev-vdW-DF2": -1.12, "optB88-vdW": -1.42, "HSE06-D3(BJ)": -1.27, "ωB97M-V": -1.4, "spread": "0.30 eV (26%)"}, "desorption_barrier_of_the_by_product_eV": {"r²SCAN+rVV10": 0.19, "rev-vdW-DF2": 0.16, "optB88-vdW": 0.24, "HSE06-D3(BJ)": 0.19, "ωB97M-V": 0.19, "spread": "0.08 eV (42%)"}, "vibrations": "calculated", "log10_prefactor_per_second_at_250_C": 14.1, "notes_on_the_results": {"doubts": ["An approximate top stands in for its transition state, so its rate is rough."]}}, "other_reactions": [{"equation": "O–H* + RuCpEt(CO)₂ → O–RuEt(CO)₂* + CpH", "doubts": ["Some of these results are doubtful; see the notes after them."], "r²SCAN+rVV10": {"reaction_energy_with_the_by_product_in_the_gas_eV": 1.08, "the_same_with_the_product_settled_to_a_lower_form_which_the_rates_do_not_use_eV": 0.85}, "notes_on_the_results": {"doubts": ["Its rate has the by-product leave before the product takes its settled form, which has more bonds to the face. If the two go together, the reaction may last more readily than its rate says, by up to 2.1 decades in r²SCAN+rVV10 at 250 °C."]}}, {"equation": "RuCpEt(CO)₂ → Ru(C₅H₅)Et(CO)* + CO", "r²SCAN+rVV10": {"reaction_energy_with_the_by_product_in_the_gas_eV": 1.46, "the_same_with_the_product_settled_to_a_lower_form_which_the_rates_do_not_use_eV": 1.31}}], "notes_on_the_results": {"doubts": ["D3's coefficients for Ru switch near these structures, by a step of about 0.08 eV for each such atom, so HSE06-D3(BJ)'s values are less sure."]}}}, "inhibitor_on_the_clean_surfaces": {"Ru(0001)": {"cell": "1.01 nm², 64 atoms before the gas, 3×3 k-points and 510 eV", "whole_molecule": {"held_by": "2 bonds between its S and the face's Ru", "shortest_distances_Å": {"its S to the face's Ru": 2.3}, "bader_charge_of_the_bound_molecule_e": -0.01, "binding_energy_eV": {"r²SCAN+rVV10": -2.08, "rev-vdW-DF2": -1.77, "optB88-vdW": -1.71, "spread": "0.37 eV (18%)"}, "vibrations": "calculated", "desorption": {"log10_prefactor_per_second_at_250_C": 18.3, "log10_rate_constant_per_second": {"r²SCAN+rVV10": [-5.8, -1.2, 1.9], "rev-vdW-DF2": [-2.1, 1.8, 4.5], "optB88-vdW": [-1.4, 2.4, 4.9], "spread": [4.4, 3.6, 3.0]}}}, "fastest_reaction_by_r²SCAN+rVV10_at_250_C": {"equation": "BuSH → SBu* + H*, by S–H scission", "sort": "scission of its S–H bond", "lengths_at_its_top_Å": {"S–H, parting": 1.4}, "bader_charge_of_the_gas's_atoms_at_its_end_e": -0.54, "vibrations": "calculated", "log10_prefactor_per_second_at_250_C": 12.3}, "other_reactions": [{"equation": "BuSH → C₄H₉S* + H*, by C–H scission", "doubts": ["Some of these results are doubtful; see the notes after them."], "notes_on_the_results": {"doubts": ["Its reaction energy is that of a lower form of the product, to which no way was calculated."]}}]}, "SiO₂": {"cell": "1.45 nm², 101 atoms before the gas, 1×1 k-points and 540 eV", "whole_molecule": {"held_by": "2 hydrogen bonds between its S and the face's H", "shortest_distances_Å": {"its S to the face's H": 2.17}, "bader_charge_of_the_bound_molecule_e": 0.09, "binding_energy_eV": {"r²SCAN+rVV10": -0.94, "rev-vdW-DF2": -0.9, "optB88-vdW": -1.14, "HSE06-D3(BJ)": -1.03, "ωB97M-V": -0.94, "spread": "0.24 eV (26%)"}, "vibrations": "calculated", "desorption": {"log10_prefactor_per_second_at_250_C": 17.4, "log10_rate_constant_per_second": {"r²SCAN+rVV10": [7.6, 9.5, 10.8], "rev-vdW-DF2": [8.1, 9.9, 11.1], "optB88-vdW": [5.2, 7.5, 9.1], "HSE06-D3(BJ)": [6.5, 8.6, 10.0], "ωB97M-V": [7.6, 9.5, 10.8], "spread": [2.9, 2.4, 2.0]}}}, "fastest_reaction_by_r²SCAN+rVV10_at_250_C": {"equation": "OH* + BuSH → SBu* + H₂O", "sort": "condensation of its S–H with the face's O–H group", "lengths_at_its_top_Å": {"S–H, parting": 1.68, "Si–O, parting": 1.74, "H–O, forming": 1.16, "Si–S, forming": 2.47}, "desorption_barrier_of_the_by_product_eV": {"r²SCAN+rVV10": 0.2, "rev-vdW-DF2": 0.06, "optB88-vdW": 0.13, "HSE06-D3(BJ)": 0.06, "ωB97M-V": 0.17, "spread": "0.14 eV (70%)"}, "vibrations": "calculated", "log10_prefactor_per_second_at_250_C": 11.9}, "other_reactions": [{"equation": "BuSH → SBu* + H*, by S–H scission, opening one of the face's Si–O bonds", "notes_on_the_results": {"doubts": ["At 250 °C its product mostly falls back.", "A path with a saddle 0.12 eV lower was passed over, for its poorer product or its other stages."]}}]}}, "inhibitor_layers": {"Ru(0001)": {"form": "a layer of C₄H₉S from BuSH, held by S–Ru bonds (BuSH → C₄H₉S* + ½ H₂)", "molecules_in_the_cell": 9, "molecules_per_nm2": 5.7, "height_Å": 7.7, "bonds_to_the_face": {"S–Ru": {"for_each_molecule": 2.8, "mean_Å": 2.37}}, "share_of_the_face_hidden_from_above": 0.99, "widest_opening_from_above_Å": 0.2, "widest_opening_with_one_missing_Å": 2.3, "energy_of_adding_the_first_eV": {"r²SCAN+rVV10": -2.93, "rev-vdW-DF2": -2.64, "optB88-vdW": -2.6, "spread": "0.33 eV (11%)"}, "loss_by_heat": {"equation": "C₄H₉S* → C₄H₉* + S*", "doubts": ["Some of these results are doubtful; see the notes after them."], "reaction_energy_eV": {"r²SCAN+rVV10": 0.16, "rev-vdW-DF2": 0.11, "optB88-vdW": 0.09, "spread": "0.07 eV (44%)"}, "vibrations": "calculated and estimated", "log10_rate_of_crossing_its_top_per_molecule_per_second": {"r²SCAN+rVV10": [4.7, 6.3, 7.4], "rev-vdW-DF2": [5.4, 6.8, 7.8], "optB88-vdW": [5.0, 6.5, 7.6], "spread": [0.7, 0.5, 0.4]}, "notes_on_the_results": {"doubts": ["By r²SCAN+rVV10 at 250 °C its product mostly falls back, so its rate of crossing is an upper limit on its decomposing by this path.", "In C₄H₉S* → C₄H₉* + S* nothing was followed to the gas. Its products were reached by no joined path, and may still lie far above their lowest places. So the molecule may decompose nearly as fast as it crosses that top.", "Its reaction energy is that of a lower form of the product, to which no way was calculated.", "The layer is crowded, in that its weakest molecule gains 1.0 eV less than a lone one in r²SCAN+rVV10. Any one molecule's loss can relieve that, so a fast loss may only thin the layer.", "Some states of C₄H₉S* → C₄H₈ + SH* were found at another of the layer's molecules than its first path, so the atoms that are listed for those may be a bystander's."]}}, "loss_by_H₂": {"equation": "C₄H₉S* + H₂ → BuSH + H*", "doubts": ["Some of these results are doubtful; see the notes after them."], "note": "In r²SCAN+rVV10 its top is crossed far faster than this, and the rate is set by the escape of what leaves.", "reaction_energy_with_the_by_product_adsorbed_eV": {"r²SCAN+rVV10": 0.46, "rev-vdW-DF2": 0.58, "optB88-vdW": 0.65, "spread": "0.19 eV (41%)"}, "reaction_energy_with_the_by_product_in_the_gas_eV": {"r²SCAN+rVV10": 1.57, "rev-vdW-DF2": 1.49, "optB88-vdW": 1.74, "spread": "0.25 eV (16%)"}, "vibrations": "calculated", "log10_rate_per_molecule_per_second": {"r²SCAN+rVV10": [-9.5, -5.2, -2.9], "rev-vdW-DF2": [-7.8, -4.5, -2.4], "optB88-vdW": [-10.8, -6.9, -4.3], "spread": [3.0, 2.4, 1.9]}, "notes_on_the_results": {"doubts": ["Another proposed path, which might be lower, came to nothing in DFT.", "A stretch of its way has no located saddle, and a higher one may lie there.", "Its saddle is very loose, or another motion's.", "This is of H₂'s binding. No bound state of the whole molecule was found.", "The layer is crowded, in that its weakest molecule gains 1.0 eV less than a lone one in r²SCAN+rVV10. Any one molecule's loss can relieve that, so a fast loss may only thin the layer."]}}}, "SiO₂": {"form": "a layer of C₄H₉S from BuSH, held by S–Si bonds, in place of some of the face's OH (BuSH + OH* → C₄H₉S* + H₂O)", "molecules_in_the_cell": 5, "molecules_per_nm2": 3.4, "height_Å": 3.5, "bonds_to_the_face": {"S–Si": {"for_each_molecule": 1.0, "mean_Å": 2.11}}, "share_of_the_face_hidden_from_above": 0.94, "widest_opening_from_above_Å": 1.6, "widest_opening_with_one_missing_Å": 2.4, "face's_protons_left_in_the_cell": {"O–H": 1}, "energy_of_adding_the_first_eV": {"r²SCAN+rVV10": 0.24, "rev-vdW-DF2": 0.19, "optB88-vdW": 0.06, "HSE06-D3(BJ)": 0.06, "ωB97M-V": 0.2, "spread": "0.18 eV (75%)"}, "notes_on_the_results": {"doubts": ["By r²SCAN+rVV10 this form wouldn't be taken up in 100 s at 100 Pa and then stay for a second, between 100 and 300 °C, so the layer may not form.", "At 200 °C, with the inhibitor at 100 Pa and what it gives off at 0.1 Pa, this layer's free energy is about 1.7 eV a cell above that of the clean face, by r²SCAN+rVV10 and a lone molecule's thermal terms. So it would fill only with more of the inhibitor, or less of that gas."]}}}, "precursor_on_a_full_layer": {"Ru(0001)": {"note": "These take the layer as given, though r²SCAN+rVV10 doesn't show it to stay at 150 or 250 or 350 °C.", "whole_molecule": {"held_by": "no bond or hydrogen bond, going by distances", "shortest_distances_Å": {"its C to an inhibitor's H": 2.7}, "height_of_its_Ru_above_the_undisturbed_layer's_highest_heavy_atom_Å": 3.0, "bader_charge_of_the_bound_molecule_e": 0.0, "binding_energy_eV": {"r²SCAN+rVV10": -0.41, "rev-vdW-DF2": -0.3, "optB88-vdW": -0.49, "spread": "0.19 eV (46%)"}, "vibrations": "estimated", "desorption": {"log10_rate_constant_per_second": {"r²SCAN+rVV10": ["at once", "at once", "at once"], "rev-vdW-DF2": ["at once", "at once", "at once"], "optB88-vdW": ["at once", "at once", "at once"]}}}}, "SiO₂": "It wasn't calculated, since this layer isn't shown to stay at any of these temperatures, by any of the methods."}, "precursor_on_a_layer_with_one_molecule_missing": {"Ru(0001)": {"note": "These take the layer as given, though r²SCAN+rVV10 doesn't show it to stay at 150 or 250 or 350 °C.", "whole_molecule": {"held_by": "no bond or hydrogen bond, going by distances", "shortest_distances_Å": {"its H to an inhibitor's H": 2.2}, "height_of_its_Ru_above_the_undisturbed_layer's_highest_heavy_atom_Å": 1.8, "bader_charge_of_the_bound_molecule_e": -0.01, "binding_energy_eV": {"r²SCAN+rVV10": -0.6, "rev-vdW-DF2": -0.53, "optB88-vdW": -0.81, "spread": "0.28 eV (47%)"}, "vibrations": "estimated", "desorption": {"log10_rate_constant_per_second": {"r²SCAN+rVV10": [12.1, "at once", "at once"], "rev-vdW-DF2": [12.9, "at once", "at once"], "optB88-vdW": [9.6, 11.2, 12.3], "spread": [3.3, null, null]}}}, "fastest_reaction_by_r²SCAN+rVV10_at_250_C": {"equation": "RuCpEt(CO)₂ → C₉H₉O₂Ru* + H*, by C–H scission", "doubts": ["Some of these results are doubtful; see the notes after them."], "sort": "scission of one of its C–H bonds", "lengths_at_its_top_Å": {"C–H, parting": 1.37}, "reaction_energy_eV": {"r²SCAN+rVV10": 0.01, "rev-vdW-DF2": 0.42, "optB88-vdW": 0.17, "spread": "0.41 eV"}, "vibrations": "estimated", "log10_prefactor_per_second_at_250_C": 10.4, "notes_on_the_results": {"doubts": ["By r²SCAN+rVV10 at 250 °C its H could return within a second, so its rate holds only if that H is carried off.", "Its saddle wasn't followed down to the reactants and the products."]}}}, "SiO₂": "It wasn't calculated, since this layer isn't shown to stay at any of these temperatures, by any of the methods."}, "comparison": {"about": "These are calculated steps on ideal slabs, and no forecast of whether or where a film grows, even where the methods agree. A rule that we built on such steps called 22 of 50 published cases of selective deposition rightly (44%), where always saying “no selectivity” gets 25. What follows comes from the same states as the rates above. The precursor's uptake is how often an empty site gains it for at least a second. Where the bound molecule stays that long, every collision is assumed to count, less any that a calculated saddle before that state turns back. Otherwise it's the collisions times the chance of its likeliest reaction that leaves its central atom there. It has a range where a product can fall back or carry that atom off, or where the whole molecule, if it ignored its neighbours, would fill most sites but leaves within a second, as the further step that uses that state up takes a second or no time. Where r²SCAN+rVV10 has a by-product leave within that second, its calculated exit is the further step, and gives no range. By our own criterion the inhibitor stays where a lone molecule takes the layer's form within 100 s at 100 Pa, and then can't return to the gas within a second. A form that loses an H to a metal, or an acidic one to a bare metallic nitride's N or a metal's adsorbed O (whose hop to the metal is assumed), stays instead unless it's over 0.2 eV uphill in free energy, with that H adsorbed or gone as H₂ at 0.1 Pa, and always where we lack the H's energy. The layer is then taken to be complete, unless heat removes one of its molecules, or takes one over the top of a scission on a metal (other than a β hydrogen's), within a second, which may only thin it, and the precursor then has no rate. Nor has it where a form that wouldn't last crosses such a top, or loses one of two fragments other than H, sooner than it returns to the gas. Otherwise, where no form stays the surface is taken to be clean, though a few molecules may still break there, and where only another form does, whose layer wasn't calculated, the precursor has no rate. A layer is full by our own cut-off on what a further molecule gains, and a missing molecule's site is as it was before the inhibitor came. Further bonds, cross-links and reactions of a molecule's leftover ligands are left out, and only a few sorts of loss were searched. A form that has given off a by-product is assumed not to return, though on a hydroxylated oxide it might, by taking a neighbouring OH's proton.", "the_inhibitor's_fate": {"Ru(0001)": {"r²SCAN+rVV10": ["thins or decomposes", "thins or decomposes", "thins or decomposes"], "rev-vdW-DF2": ["thins or decomposes", "thins or decomposes", "thins or decomposes"], "optB88-vdW": ["thins or decomposes", "thins or decomposes", "thins or decomposes"]}, "SiO₂": {"r²SCAN+rVV10": ["reacts too slowly to stay", "reacts too slowly to stay", "reacts too slowly to stay"], "rev-vdW-DF2": ["reacts too slowly to stay", "reacts too slowly to stay", "reacts too slowly to stay"], "optB88-vdW": ["reacts too slowly to stay", "reacts too slowly to stay", "reacts too slowly to stay"], "HSE06-D3(BJ)": ["reacts too slowly to stay", "reacts too slowly to stay", "reacts too slowly to stay"], "ωB97M-V": ["reacts too slowly to stay", "reacts too slowly to stay", "reacts too slowly to stay"]}}, "log10_of_the_precursor's_uptake_on_Ru(0001)_over_that_on_SiO₂": {"without the inhibitor": {"r²SCAN+rVV10": [6.3, 6.1, 5.9], "rev-vdW-DF2": [6.7, 6.4, 6.2], "optB88-vdW": [3.1, 3.5, 3.8], "spread": [3.6, 2.9, 2.4]}}, "at_250_C": {"the inhibitor": "By r²SCAN+rVV10, on Ru(0001) the inhibitor thins or decomposes, and on SiO₂ it reacts too slowly to stay. On Ru(0001) heat breaks up a better-held molecule of the layer in very roughly 10^-6 s (C₄H₉S* → C₄H₉* + S*, +0.2 eV), though its fragments may rejoin. What that leaves can differ from the calculated gap.", "without the inhibitor": "By r²SCAN+rVV10, on Ru(0001) the precursor binds by 3.2 eV and stays, and is assumed to be taken up at every collision, which is an upper limit, as any barrier on its way in is left out. On SiO₂ the precursor is taken up by reacting (O–H* + RuCpEt(CO)₂ → O–Ru(C₅H₅)(CO)₂* + C₂H₆), at very roughly 10^-2 s⁻¹. On SiO₂ the top is approximate, so the rate is rough. Its calculated uptake is at least tenfold faster on Ru(0001) by all 3 methods. It's over 1 s⁻¹ on both by optB88-vdW."}}, "run_times": {"about": "Measured hours of all the calculations that this pair draws on, most of which other records share. A card is a GPU.", "programs": ["dft", "dft", "PET-MAD-S 1.6.0", "dft-python", "simple-dftd3 1.7"], "r²SCAN+rVV10": {"core_hours": 2410.94}, "rev-vdW-DF2": {"core_hours": 312.56}, "optB88-vdW": {"core_hours": 359.52}, "HSE06-D3(BJ)": {"core_hours": 0.28, "card_hours": 0.16}, "ωB97M-V": {"core_hours": 0.94, "card_hours": 0.32}, "searches, and other runs": {"core_hours": 973.46, "card_hours": 0.37}}}